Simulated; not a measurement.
{"formula": "Ba2ZrS4", "space_group": "P2_1/m", "property": "effective masses", "method": {"name": "r²SCAN+rVV10 without spin–orbit coupling or phonons, as the bare bands' conductivity masses, averaged over each edge's carriers at 300 K", "program": "The DFT code and BoltzTraP2 26.3.1", "known_error": "In our tests against HSE06 with spin–orbit coupling, r²SCAN's mean masses were 8% off for the electrons of 12 semiconductors and 13% off for the holes of nine, which were mostly too light."}, "notes": ["A carrier's mass is the harmonic mean over directions.", "The distance to the next band is the least at one k-point, among the states within 0.1 eV of the edge.", "Coordinates of k are in the reciprocal axes of the conventional cell.", "The remaining notes are on the crystal's structure and ground state.", "The gap in r²SCAN+rVV10 is typically 20 to 30% too narrow, by our tests."], "caution": "The crystal's structure or ground state is in some doubt; see the notes after the results.", "structure": {"cell": {"a": 7.215, "b": 6.944, "c": 8.867, "beta": 109.06}, "sites": [["Ba", "2e", 0.2089, 0.25, 0.0497], ["Ba", "2e", 0.2771, 0.25, 0.5673], ["Zr", "2e", 0.768, 0.25, 0.2009], ["S", "2e", 0.5689, 0.25, 0.3711], ["S", "2e", 0.5895, 0.25, 0.9209], ["S", "4f", 0.0025, 0.0086, 0.7361]], "relaxed_in": "r²SCAN+rVV10", "starting_structure": "a calculated one from the Alexandria database"}, "values": {"electron_mass_mₑ": 0.75, "electron_masses_by_direction_mₑ": {"at 7° from the normal to the ab plane": 0.52, "along b": 0.83, "at 7° from a": 1.2}, "electron_density_of_states_mass_mₑ": 0.76, "effective_density_of_conduction_states_at_300_K_per_cm3": 1.7e+19, "conduction_bottom_at": "zone-boundary point k = (0.5, 0, 0)", "distance_to_the_next_conduction_band_eV": 0.5, "hole_mass_mₑ": 1.5, "hole_masses_by_direction_mₑ": {"along b": 0.68, "along [10−1]": 3.1, "at 13° from [101]": 4.7}, "hole_density_of_states_mass_mₑ": 2.1, "effective_density_of_valence_states_at_300_K_per_cm3": 7.9e+19, "valence_top_at": "zone-boundary point k = (0.5, 0, 0)", "distance_to_the_next_valence_band_eV": 0.05}, "ground_state": {"method": "r²SCAN+rVV10", "program": "dft", "energy_above_hull_meV_per_atom": 100, "magnetic_order": "none"}, "notes_on_the_results": {"notes": ["The remaining notes are on the crystal's structure and ground state.", "The crystal lies 100 meV per atom above another structure of this formula, one from the Materials Project in space group I4/mmm."]}, "run_times": {"this_property": ["r²SCAN+rVV10 single point with band energies, 5 runs (14 atoms, 24 k-points): from 10 s (bands at 42 k-points) to 27 s (bands at 320 k-points) on 16 vCPUs (AMD EPYC), summing to 98 s.", "BoltzTraP2, band interpolation and Boltzmann transport (14 atoms, 6 bands, 475 irreducible k-points): 3 s on 4 vCPUs (AMD EPYC).", "Together these used 26 vCPU-minutes."]}}